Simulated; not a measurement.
{"formula": "Y2Hf2O5S2", "space_group": "I4/mmm", "property": "band gap under pressure", "method": {"name": "r²SCAN, from cells of slightly less and more volume with the shape and atoms relaxed, at 0 K", "program": "dft", "known_error": "In our tests of r²SCAN on nine mostly stiff crystals without moments, the gap's dE/d ln V was on average 1.0 eV from the measured one and its dE/dP 7 meV per GPa, though a soft crystal's error per GPa can be many times that."}, "notes": ["The slopes leave out spin–orbit coupling, which can change them.", "The remaining notes are on the crystal's structure and ground state.", "The gap in r²SCAN is typically 20 to 30% too narrow, by our tests."], "values": {"gap_slope_with_pressure_meV_per_GPa": -15.9, "gap_slope_with_log_volume_eV": 2.25, "least_direct_gap_slope_with_log_volume_eV": 2.24, "hydrostatic_bulk_modulus_GPa": 142}, "structure": {"cell": {"a": 3.91, "c": 23.669}, "sites": [["Y", "4e", 0, 0, 0.328], ["Hf", "4e", 0, 0, 0.0821], ["O", "2a", 0, 0, 0], ["O", "8g", 0, 0.5, 0.1071], ["S", "4e", 0, 0, 0.2073]], "relaxed_in": "r²SCAN", "starting_structure": "a calculated one from the Alexandria database"}, "ground_state": {"method": "r²SCAN", "program": "dft", "energy_above_hull_meV_per_atom": 26, "band_gap_eV": 2.98, "band_gap_with_spin_orbit_eV": 2.94, "magnetic_order": "none"}, "notes_on_the_results": {"notes": ["With 2% less and more volume (steps of 0.02 in ln V), and the shape and atoms relaxed, the pressure changes by +2.97 and −2.71 GPa, which is a bulk modulus of 142 GPa. Each 1% of volume changes a by 0.34% and c by 0.33%.", "The r²SCAN gap changes by −45 meV when squeezed and by +45 meV when stretched, so dE/d ln V is 2.25 eV and dE/dP is −15.9 meV per GPa.", "The gap stays direct, so the least direct gap has nearly the same slope."]}, "run_times": {"this_property": ["r²SCAN relaxation in a fixed cell, 5 runs (11 atoms, 200 k-points): from 10 s (3 steps) to 16 s (5 steps) on 16 vCPUs (AMD EPYC), summing to 65 s.", "r²SCAN single point with band energies, 3 runs (11 atoms, 49 k-points, bands at 29 k-points): 9 to 10 s each on 4 vCPUs (AMD EPYC), summing to 28 s.", "Together these used 19 vCPU-minutes."]}}